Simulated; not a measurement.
{"formula": "Hf0.5Sm0.5N", "space_group": "Fm-3m", "property": "random alloy", "of": {"alloy": "Hf1-xSmxN", "x": 0.5}, "method": {"name": "r²SCAN on a special quasirandom cell of 60 atoms, at 0 K and without the entropy of mixing", "program": "Our DFT code, and icet 4.0 for the arrangement", "known_error": "We have no test on such alloys, and in our tests on eight alloys of two metals, the mixing energy missed the measured or fitted one by 17 meV per atom on average, and by 48 in Cu–Au."}, "notes": ["Holding 4f in the core leaves false steps in volume: in our tests on insulators it was about 2% too large with Pr or Nd and 1 to 2% too small with Dy to Tm, against about 0.5% too large with La, Y or Lu. So the end members' difference in size, and the mixing energy that comes from it, can be far off where that difference is small.", "All these orders and moments are of the electrons outside the 4f shells of Sm, which are held in the core. Real 4f moments add to or oppose them, and can outweigh them.", "The distances are means over each shared site's 6 nearest atoms.", "The formation energy is relative to hcp Hf, rhombohedral Sm and N₂ molecules.", "Sm is calculated as trivalent, with its 4f electrons held in the core, so their moment and levels are left out. Its PAW file is pslibrary's, regenerated with an added f projector that was set by agreement with VASP.", "Holding 4f in the core leaves false steps in formation energy from one lanthanide to the next. Gd's and Lu's, with 4f in the valence, are 0.15 and 0.2 too weak on that scale. The steps are smaller in alloys. A frozen 4f shell overstates the lanthanides' contraction."], "values": {"mixing_energy_meV_per_atom": 15.5, "interaction_parameter_eV_per_shared_site": 0.124, "formation_energy_eV_per_atom": -1.797, "net_spin_moment_without_4f_moments_μB_per_atom": 0.0, "density_g_per_cm3": 10.89, "volume_Å3_per_atom": 13.6, "volume_above_vegards_law_percent": -1.0, "mean_nearest_neighbour_distances_Å": {"Hf–N": 2.31, "Sm–N": 2.47}}, "structure": {"cell": {"a": 4.774}, "sites": [[{"Hf": 0.5, "Sm": 0.5}, "4a", 0, 0, 0], ["N", "4b", 0.5, 0.5, 0.5]], "relaxed_in": "r²SCAN", "starting_structure": "one between the relaxed HfN and SmN, both begun in the structure of HfN, which is a measured one from the Crystallography Open Database"}, "ground_state": {"method": "r²SCAN", "program": "our DFT code", "energy_above_hull_meV_per_atom": 91}, "notes_on_the_results": {"notes": ["The cell has no gap in r²SCAN, so HSE06 wasn't run.", "Among measured and predicted phases the hull is of SmHfN2 (R-3m), and lies 75 meV per atom below the end members in this structure, from which the mixing energy is taken.", "The mixing energy takes the end members on the cell's own k-points, and would be 15.0 meV per atom with them on their usual meshes. In our tests on small cells of metals, the k-points left errors of up to 4 meV per atom in the mixing energy.", "Neither end member was found to have moments outside the 4f shells of Sm, which are held in the core, and the cell was started with parallel spins on Hf. Another cell, which was started without spin, gave a mixing energy of 15.5 meV per atom, at x = 0.5. No other start was tried, so a lower state may exist.", "The cell ended with next to no moment.", "The structure is the supercell's average, in HfN's symmetry, and the atoms lie up to 0.26 Å from its sites. A learned potential took the relaxation's first steps, and DFT finished it.", "The crystal lies 91 meV per atom above another structure of this formula, one from Alexandria in space group R-3m. That structure has a formation energy of −1.888 eV per atom and 13.5 Å³ per atom, and is listed with 4 atoms in its primitive cell. On its own mesh of k-points, that structure's gap is zero in r²SCAN."]}, "run_times": {"this_property": ["Our DFT code, r²SCAN single point, 4 runs (2 atoms): from 2 s (13×13×13 k-mesh, light settings) to 3 s (13×13×13 k-mesh, spin-polarised, light settings) on 4 vCPUs, summing to 10 s.", "Our DFT code, r²SCAN relaxation, 2 runs (2 atoms): 6 s (21×21×21 k-mesh, 2 steps) and 7 s (16×16×16 k-mesh, 5 steps) on 4 vCPUs (Intel Xeon).", "Our DFT code, r²SCAN single point with band energies (2 atoms, 12×12×12 k-mesh, bands at 298 k-points): 8 s on 4 vCPUs (Intel Xeon Platinum 8259CL).", "Our DFT code, r²SCAN single point with density of states (2 atoms, 18×18×18 k-mesh): 8 s on 4 vCPUs (Intel Xeon Platinum 8175M).", "Our DFT code, r²SCAN+SOC single point with density of states (2 atoms, 18×18×18 k-mesh): 8 s on 4 vCPUs (AMD EPYC 9R45).", "The learned potential PET-OMat, first guess at the structure, which DFT may not use (2 atoms): 5 s on 4 vCPUs (AMD EPYC).", "Our DFT code, r²SCAN single point, 7 runs (2 atoms): from 3 s (7×7×7 k-mesh, spin-polarised, light settings) to 42 s (3,600 k-points) on 4 vCPUs (Intel Xeon), summing to 1.7 min.", "Our DFT code, r²SCAN single point, 2 runs (60 atoms, 120 k-points): 4.1 to 5.4 min each on 16 vCPUs (Intel Xeon).", "Our DFT code, r²SCAN relaxation (2 atoms, 8×8×8 k-mesh, 5 steps): 5 s on 4 vCPUs (Intel Xeon).", "Our DFT code, r²SCAN relaxation, 3 runs (60 atoms, 60 k-points, 5 steps): from 6.2 min to 8.2 min (both of those: spin-polarised) on 16 vCPUs (Intel Xeon), summing to 21 min.", "Our DFT code, r²SCAN single point with band energies, 3 runs (2 atoms, 9×9×9 k-mesh): from 3 s (bands at 13 k-points) to 4 s (bands at 133 k-points) on 4 vCPUs (Intel Xeon), summing to 10 s.", "The learned potential PET-OMat, relaxations of the shaken end members, with the choice of their supercell (60 atoms): 22 s on 4 vCPUs (AMD EPYC).", "icet and the learned potential PET-OMat, search for a special quasirandom structure, and its relaxation to start DFT from (60 atoms): 16 s on 4 vCPUs (AMD EPYC).", "Together these used 8.4 vCPU-hours.", "Of these, the runs added for a random alloy's supercell (methods run: r²SCAN, a learned potential) used 8.4 vCPU-hours.", "A calculation may also rest on runs that weren't added for it.", "Its runs, timed or not, include those on its pure end members."]}}